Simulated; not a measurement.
{"formula": "K2LiRhCl6", "space_group": "P-3m1", "property": "phonon spectrum", "method": {"name": "harmonic phonons by finite displacements in r²SCAN+rVV10", "program": "Our DFT code for the forces and phonopy 4.13 for the interpolation, with our own scripts for the force constants and sums", "known_error": "In our tests of r²SCAN, 11 of 136 crystals with a measured structure had an imaginary mode, and in 7 crystals whose lowest mode was at 20i to 73i cm⁻¹, VASP's lay within 9 cm⁻¹ of it."}, "notes": ["The LO–TO splitting is from Born charges and ε∞ found by perturbation theory in our DFT code with r²SCAN.", "The optical frequencies at Γ are without the shift of the longitudinal modes.", "The zone's boundary is listed only where a wave doubles the cell.", "A negative frequency is an imaginary one.", "The remaining notes are on the crystal's structure and ground state.", "In our tests on compounds of Rh, Ir, Pd, Pt or Au with oxygen or a halogen, the gap in r²SCAN+rVV10 was typically 30 to 50% narrower than HSE06's, which may itself be too wide."], "caution": "Some of these results are doubtful; see the notes after them.", "structure": {"cell": {"a": 6.775, "c": 5.941}, "sites": [["K", "2d", "1/3", "2/3", 0.289], ["Li", "1a", 0, 0, 0], ["Rh", "1b", 0, 0, 0.5], ["Cl", "6i", 0.1626, 0.8374, 0.7311]], "relaxed_in": "r²SCAN+rVV10", "starting_structure": "a calculated one, made by putting other elements into a structure from the Materials Project or the Crystallography Open Database and relaxing it with the learned potential PET-OMat"}, "values": {"has_imaginary_modes": true, "most_imaginary_frequency_cm-1": -13, "most_imaginary_at": "K", "highest_frequency_cm-1": 393, "optical_frequencies_at_gamma_cm-1": [12, 73, 75, 82, 82, 83, 83, 89, 89, 131, 161, 161, 165, 165, 176, 176, 199, 203, 240, 240, 282, 282, 299, 317, 328, 328, 369], "highest_longitudinal_frequency_at_gamma_cm-1": 393, "frequencies_at_zone_boundary_cm-1": {"M": [-11, 46, 48, 64, 70, 78, 83, 86, 89, 97, 110, 114, 143, 152, 157, 165, 165, 170, 177, 192, 194, 240, 243, 282, 290, 293, 310, 326, 346, 362], "A": [30, 30, 48, 61, 62, 62, 82, 82, 83, 84, 84, 107, 124, 151, 151, 163, 174, 174, 182, 182, 217, 252, 252, 286, 286, 316, 316, 316, 338, 392], "L": [53, 58, 58, 67, 71, 86, 87, 87, 90, 91, 93, 105, 136, 148, 153, 157, 163, 176, 176, 185, 206, 252, 257, 286, 299, 309, 312, 313, 330, 366]}, "dispersion_cm-1": {"(ζ, 0, 0)": {"ζ = 0": [0, 0, 0, 12, 73, 75, 82, 82, 83, 89, 89, 121, 131, 161, 162, 165, 165, 176, 176, 199, 203, 241, 242, 282, 282, 299, 317, 328, 347, 369], "ζ = 1/4*": [-9, 30, 38, 54, 68, 75, 78, 84, 88, 91, 100, 118, 135, 158, 162, 162, 166, 172, 177, 197, 197, 240, 243, 282, 284, 298, 313, 327, 348, 365], "ζ = 1/2": [-11, 46, 48, 64, 70, 78, 83, 86, 89, 97, 110, 114, 143, 152, 157, 165, 165, 170, 177, 192, 194, 240, 243, 282, 290, 293, 310, 326, 346, 362]}, "(ζ, ζ, 0)": {"ζ = 0": [0, 0, 0, 12, 73, 75, 82, 82, 83, 89, 89, 121, 131, 161, 162, 165, 165, 176, 176, 199, 203, 241, 242, 282, 282, 299, 317, 328, 347, 369], "ζ = 1/3": [-13, 56, 65, 65, 70, 70, 83, 87, 87, 104, 104, 112, 144, 157, 157, 163, 163, 174, 174, 188, 193, 242, 242, 288, 288, 289, 308, 339, 339, 359], "ζ = 1/2": [-11, 46, 48, 64, 70, 78, 83, 86, 89, 97, 110, 114, 143, 152, 157, 165, 165, 170, 177, 192, 194, 240, 243, 282, 290, 293, 310, 326, 346, 362]}, "(0, 0, ζ)": {"ζ = 0": [0, 0, 0, 12, 75, 82, 82, 83, 83, 89, 89, 96, 131, 161, 161, 165, 165, 176, 176, 199, 203, 241, 241, 282, 282, 317, 328, 328, 337, 393], "ζ = 1/4*": [13, 13, 34, 45, 76, 76, 80, 83, 83, 85, 85, 98, 128, 154, 154, 171, 171, 179, 179, 180, 213, 246, 246, 284, 284, 317, 323, 323, 338, 393], "ζ = 1/2": [30, 30, 48, 61, 62, 62, 82, 82, 83, 84, 84, 107, 124, 151, 151, 163, 174, 174, 182, 182, 217, 252, 252, 286, 286, 316, 316, 316, 338, 392]}}, "density_of_states": {"bin_width_cm-1": 20, "percent_of_modes": [1, 2, 7, 11, 14, 5, 3, 7, 13, 4, 3, 0, 7, 0, 8, 6, 5, 1, 3, 0], "percent_imaginary": 0.4}, "mean_frequency_cm-1": null, "zero_point_energy_meV_per_atom": null, "vibrational_entropy_J_per_K_mol_atoms": null, "isochoric_heat_capacity_J_per_K_mol_atoms": null}, "ground_state": {"method": "r²SCAN+rVV10", "program": "our DFT code", "energy_above_hull_meV_per_atom": 0, "magnetic_order": "none"}, "notes_on_the_results": {"notes": ["The force constants are from frozen waves at 4 distinct wavevectors, on a superlattice that is at least 11 Å across. One more wave was calculated, where the interpolation was imaginary.", "There are imaginary modes at 2 of the 5 wavevectors that were calculated. The lowest calculated mode is 13i cm⁻¹ at K. It has 63% of its kinetic energy on Cl and 31% on Rh, and moves the atoms mostly along c. So the crystal would probably distort at 0 K, unless zero-point motion prevents it. Heat can make such a structure stable, which harmonic phonons can't show.", "The sums over the modes don't count as values, since they need every mode to be real. With every imaginary mode, which is 0.4% of all, taken as a real one of the same size, the sums over the zone give a mean frequency of 171 cm⁻¹, a zero-point energy of 31.8 meV per atom, and at 298 K an entropy of 35.6 and a heat capacity of 23.2 J/(K·mol of atoms). The lowest gap in the spectrum runs from 217 to 240 cm⁻¹.", "The dispersion's lines are in the reciprocal axes of the conventional cell, and run from Γ up to the wave that doubles the primitive cell. A point with * is interpolated, which is least sure for the lowest branches, and can make a real mode imaginary. At ζ = 0 the longitudinal modes have their shift for that direction. A mode with * that lies below the lowest calculated one may be the interpolation's own error. Here the interpolation may well make the lowest modes too soft."]}, "run_times": {"this_property": ["Our DFT code, r²SCAN+rVV10 single point, 2 runs (10 atoms): 12 s (162 k-points) and 13 s (144 k-points) on 4 vCPUs (Intel Xeon).", "Our DFT code, r²SCAN+rVV10 single point, 40 runs: from 11 s (10 atoms, 144 k-points) to 67 s (30 atoms, 54 k-points) on 16 vCPUs, summing to 17 min.", "Our DFT code, r²SCAN DFPT permittivity and Born charges with their ground state (10 atoms, 80 k-points, further k-points of its own for the field's response): 13 s on 16 vCPUs (Intel Xeon).", "phonopy, phonon spectrum and thermal properties from given force constants (10 atoms): 3 s on 4 vCPUs (AMD EPYC).", "phonopy, phonon density of states from given force constants (10 atoms): 2 s on 4 vCPUs (AMD EPYC).", "phonopy, phonon dispersion from given force constants (10 atoms): 2 s on 4 vCPUs (AMD EPYC).", "Together these used 4.7 vCPU-hours."]}}